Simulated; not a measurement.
{"formula": "NHS7", "space_group": "Pnma", "property": "effective masses", "method": {"name": "r²SCAN+rVV10 without spin–orbit coupling or phonons, as the bare bands' conductivity masses, averaged over each edge's carriers at 300 K", "program": "The DFT code and BoltzTraP2 26.3.1", "known_error": "We have no test on crystals of molecules, whose masses depend strongly on the functional, and whose real carriers often hop as small polarons."}, "notes": ["A carrier's mass is the harmonic mean over directions.", "The distance to the next band is the least at one k-point, among the states within 0.1 eV of the edge.", "The remaining notes are on the crystal's structure and ground state.", "In a crystal of molecules, the gap in r²SCAN+rVV10 was typically 35 to 45% narrower than by G₀W₀ in our tests."], "caution": "The crystal's structure or ground state is in some doubt; see the notes after the results.", "values": {"electron_mass_mₑ": 1.8, "electron_masses_by_direction_mₑ": {"along c": 1.0, "along a": 2.4, "along b": 3.2}, "electron_density_of_states_mass_mₑ": 2.6, "effective_density_of_conduction_states_at_300_K_per_cm3": 1e+20, "conduction_bottom_at": "Γ", "distance_to_the_next_conduction_band_eV": 0.0, "hole_mass_mₑ": 2.8, "hole_masses_by_direction_mₑ": {"along c": 1.9, "along a": 3.1, "along b": 4.6}, "hole_density_of_states_mass_mₑ": 3.1, "effective_density_of_valence_states_at_300_K_per_cm3": 1.4e+20, "valence_top_at": "Γ", "distance_to_the_next_valence_band_eV": 0.0}, "structure": {"cell": {"a": 7.746, "b": 13.183, "c": 7.579}, "sites": [["N", "4c", 0.2352, 0.25, 0.2121], ["H", "4c", 0.1041, 0.25, 0.1994], ["S", "4c", 0.3888, 0.25, 0.7975], ["S", "8d", 0.0271, 0.624, 0.1632], ["S", "8d", 0.1692, 0.6375, 0.7429], ["S", "8d", 0.2216, 0.5818, 0.9902]], "relaxed_in": "r²SCAN+rVV10", "starting_structure": "a measured one from the Crystallography Open Database"}, "ground_state": {"method": "r²SCAN+rVV10", "program": "dft", "energy_above_hull_meV_per_atom": 103, "magnetic_order": "none"}, "notes_on_the_results": {"notes": ["The remaining notes are on the crystal's structure and ground state.", "Learned potentials relaxed some other structures of this formula and put them higher, and DFT didn't calculate them, so one may still be lower."]}, "run_times": {"this_property": ["r²SCAN+rVV10 single point with band energies, 7 runs (36 atoms, 18 k-points): from 14 s (bands at 1 k-point) to 2.3 min (bands at 320 k-points) on 16 vCPUs, summing to 6.3 min.", "BoltzTraP2, band interpolation and Boltzmann transport (36 atoms, 14 bands, 456 irreducible k-points): 8 s on 4 vCPUs (Intel Xeon).", "Together these used 1.7 vCPU-hours."]}}